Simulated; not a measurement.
{"formula": "LaCuO2", "space_group": "P6_3/mmc", "property": "electric field gradients and quadrupole couplings", "method": {"name": "r²SCAN", "program": "dft", "known_error": "In our tests on 74 crystals, 83 quadrupole couplings of various elements lay typically 10% from the measured ones, and within 25% four times in five, though small ones can be far off."}, "notes": ["The gradients are for atoms at rest. Vzz is the tensor's principal value of largest size. A coupling is the size of eQVzz/h, for the isotope's tabulated quadrupole moment Q (Stone, IAEA, INDC(NDS)-0833, 2021).", "The remaining notes are on the crystal's structure and ground state.", "r²SCAN binds monovalent Cu in oxides too weakly against divalent Cu and the metal, by about 0.1 eV for each Cu atom in our test against measurement. So it makes Cu₂O unstable against CuO and Cu, though the real one is stable.", "r²SCAN puts Cu's and Ag's filled d levels too high, so such a compound's gap is typically 0.8 to 1.5 eV too narrow, and can close."], "structure": {"cell": {"a": 3.851, "c": 11.267}, "sites": [["La", "2a", 0, 0, 0], ["Cu", "2c", "1/3", "2/3", 0.25], ["O", "4f", "1/3", "2/3", 0.0907]], "relaxed_in": "r²SCAN", "starting_structure": "a calculated one from the Open Quantum Materials Database"}, "values": {"sites": {"La": {"Vzz_1e21_V_per_m2": 24.4, "asymmetry": 0.0, "isotope": "139La", "quadrupole_coupling_size_MHz": 121, "highest_NQR_line_MHz": 26.0}, "Cu": {"Vzz_1e21_V_per_m2": -9.58, "asymmetry": 0.0, "Vzz_axis": "along c (towards a neighbouring O)", "isotope": "63Cu", "quadrupole_coupling_size_MHz": 51.0, "highest_NQR_line_MHz": 25.5}, "O": {"Vzz_1e21_V_per_m2": 5.19, "asymmetry": 0.0, "isotope": "17O", "quadrupole_coupling_size_MHz": 3.21, "highest_NQR_line_MHz": 0.964}}}, "ground_state": {"method": "r²SCAN", "program": "dft", "energy_above_hull_meV_per_atom": 19, "magnetic_order": "none"}, "notes_on_the_results": {"notes": ["By Löwdin's projections, Cu's d orbitals hold 9.61 electrons, and dxy + dx²−y² − (dxz + dyz)/2 − dz² is +0.34, with z along the axis of Vzz. These counts move charge from anions to cations, so they compare only between sites with like neighbours, and to about 0.03 electron. A positive imbalance makes Vzz more positive, but uneven p orbitals, which aren't counted, often outweigh it."]}, "run_times": {"this_property": ["r²SCAN single point with electric field gradients (8 atoms, 400 k-points): 9 s on 4 vCPUs (AMD EPYC).", "r²SCAN single point (8 atoms, 400 k-points): 11 s on 4 vCPUs (AMD EPYC).", "Together these used 80 vCPU-seconds."]}}